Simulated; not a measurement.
{"formula": "RbCdBr3", "space_group": "Pnma", "property": "infrared spectrum", "method": {"name": "r²SCAN+rVV10, from the harmonic vibrations at Γ and the Born charges, with the response to a field in r²SCAN", "program": "dft", "known_error": "In our tests of r²SCAN on 200 measured infrared and Raman lines of 41 crystals, half of the frequencies were within 1.6% and nine in ten within 7%, soft ones worst, but no intensity was compared with a measurement."}, "notes": ["By symmetry, the optical modes are 10Ag + 5B1g + 10B2g + 5B3g, seen in Raman spectra alone; 9B1u + 4B2u + 9B3u, seen in infrared spectra alone; and 5Au, seen in neither.", "Only a few kinds of bond are examined in naming a mode's motion, so it may also stretch others.", "The lines are at their harmonic, transverse frequencies. Stability away from Γ wasn't calculated. Intensities are areas, averaged over directions and for a mole of the formula as it's written. A relative one has the largest as 100, and is null where symmetry forbids the line. Brackets give the direction of the field that is absorbed. Only the main shares of the kinetic energy are given.", "The remaining notes are on the crystal's structure and ground state.", "The gap of a halide in r²SCAN+rVV10 is typically 25 to 35% too narrow, by our tests."], "caution": "The crystal's structure or ground state is in some doubt; see the notes after the results.", "structure": {"cell": {"a": 9.397, "b": 4.197, "c": 15.585}, "sites": [["Rb", "4c", 0.0719, 0.25, 0.1733], ["Cd", "4c", 0.3358, 0.25, 0.9433], ["Br", "4c", 0.2133, 0.25, 0.7893], ["Br", "4c", 0.3324, 0.25, 0.5047], ["Br", "4c", 0.4722, 0.25, 0.1031]], "relaxed_in": "r²SCAN+rVV10", "starting_structure": "a calculated one from the Materials Project"}, "values": {"infrared_active_lines": 22, "strongest_line_cm-1": 109, "its_intensity_km_per_mol": 100, "total_intensity_km_per_mol": 378, "highest_polar_longitudinal_frequency_cm-1": 185, "lines": [{"frequency_cm-1": 26, "symmetry": "B1u (∥ c)", "relative_intensity": 0, "raman_active": false, "kinetic_energy": "Br 58%, Cd 37%"}, {"frequency_cm-1": 27, "symmetry": "Au", "relative_intensity": null, "raman_active": false, "kinetic_energy": "Br 50%, Cd 48%"}, {"frequency_cm-1": 33, "symmetry": "Ag", "relative_intensity": null, "raman_active": true, "kinetic_energy": "Br 47%, Rb 41%"}, {"frequency_cm-1": 38, "symmetry": "B1g", "relative_intensity": null, "raman_active": true, "kinetic_energy": "Rb 54%, Br 44%"}, {"frequency_cm-1": 41, "symmetry": "Ag", "relative_intensity": null, "raman_active": true, "kinetic_energy": "Br 35%, Rb 33%, Cd 33%"}, {"frequency_cm-1": 42, "symmetry": "B3u (∥ a)", "relative_intensity": 1, "raman_active": false, "kinetic_energy": "Br 56%, Cd 33%"}, {"frequency_cm-1": 42, "symmetry": "B2g", "relative_intensity": null, "raman_active": true, "kinetic_energy": "Br 46%, Cd 42%"}, {"frequency_cm-1": 47, "symmetry": "B2u (∥ b)", "relative_intensity": 2, "raman_active": false, "kinetic_energy": "Br 39%, Rb 34%, Cd 27%"}, {"frequency_cm-1": 48, "symmetry": "B3g", "relative_intensity": null, "raman_active": true, "kinetic_energy": "Cd 64%, Br 29%"}, {"frequency_cm-1": 48, "symmetry": "B3u (∥ a)", "relative_intensity": 4, "raman_active": false, "kinetic_energy": "Br 57%, Rb 27%, Cd 16%"}, {"frequency_cm-1": 49, "symmetry": "B1g", "relative_intensity": null, "raman_active": true, "kinetic_energy": "Cd 68%, Br 32%"}, {"frequency_cm-1": 56, "symmetry": "B1u (∥ c)", "relative_intensity": 2, "raman_active": false, "kinetic_energy": "Br 60%, Rb 30%"}, {"frequency_cm-1": 58, "symmetry": "B3u (∥ a)", "relative_intensity": 2, "raman_active": false, "kinetic_energy": "Rb 63%, Br 31%"}, {"frequency_cm-1": 64, "symmetry": "B2g", "relative_intensity": null, "raman_active": true, "kinetic_energy": "Br 38%, Cd 33%, Rb 29%"}, {"frequency_cm-1": 66, "symmetry": "B3g", "relative_intensity": null, "raman_active": true, "kinetic_energy": "Rb 73%, Br 19%"}, {"frequency_cm-1": 67, "symmetry": "Au", "relative_intensity": null, "raman_active": false, "kinetic_energy": "Rb 84%, Br 15%"}, {"frequency_cm-1": 67, "symmetry": "B2g", "relative_intensity": null, "raman_active": true, "kinetic_energy": "Br 48%, Rb 45%"}, {"frequency_cm-1": 67, "symmetry": "Ag", "relative_intensity": null, "raman_active": true, "kinetic_energy": "Br 52%, Cd 35%"}, {"frequency_cm-1": 73, "symmetry": "Au", "relative_intensity": null, "raman_active": false, "kinetic_energy": "Br 96%"}, {"frequency_cm-1": 73, "symmetry": "Ag", "relative_intensity": null, "raman_active": true, "kinetic_energy": "Br 82%"}, {"frequency_cm-1": 74, "symmetry": "B3g", "relative_intensity": null, "raman_active": true, "kinetic_energy": "Br 92%"}, {"frequency_cm-1": 74, "symmetry": "B2g", "relative_intensity": null, "raman_active": true, "kinetic_energy": "Br 66%, Cd 17%, Rb 17%"}, {"frequency_cm-1": 77, "symmetry": "B2u (∥ b)", "relative_intensity": 23, "raman_active": false, "kinetic_energy": "Br 88%", "motion": "stretches Cd–Br"}, {"frequency_cm-1": 79, "symmetry": "Au", "relative_intensity": null, "raman_active": false, "kinetic_energy": "Br 77%", "motion": "stretches Cd–Br"}, {"frequency_cm-1": 80, "symmetry": "B1u (∥ c)", "relative_intensity": 2, "raman_active": false, "kinetic_energy": "Rb 78%, Br 21%"}, {"frequency_cm-1": 82, "symmetry": "B1g", "relative_intensity": null, "raman_active": true, "kinetic_energy": "Br 100%", "motion": "stretches Cd–Br"}, {"frequency_cm-1": 83, "symmetry": "B3g", "relative_intensity": null, "raman_active": true, "kinetic_energy": "Br 87%", "motion": "stretches Cd–Br"}, {"frequency_cm-1": 85, "symmetry": "Ag", "relative_intensity": null, "raman_active": true, "kinetic_energy": "Rb 71%, Br 20%"}, {"frequency_cm-1": 87, "symmetry": "B2g", "relative_intensity": null, "raman_active": true, "kinetic_energy": "Rb 60%, Br 36%"}, {"frequency_cm-1": 90, "symmetry": "B1g", "relative_intensity": null, "raman_active": true, "kinetic_energy": "Br 51%, Rb 44%"}, {"frequency_cm-1": 91, "symmetry": "B1u (∥ c)", "relative_intensity": 20, "raman_active": false, "kinetic_energy": "Br 58%, Rb 31%"}, {"frequency_cm-1": 93, "symmetry": "B3u (∥ a)", "relative_intensity": 4, "raman_active": false, "kinetic_energy": "Br 51%, Rb 44%"}, {"frequency_cm-1": 93, "symmetry": "B2u (∥ b)", "relative_intensity": 23, "raman_active": false, "kinetic_energy": "Br 56%, Rb 44%"}, {"frequency_cm-1": 97, "symmetry": "B1u (∥ c)", "relative_intensity": 10, "raman_active": false, "kinetic_energy": "Br 61%, Rb 32%"}, {"frequency_cm-1": 100, "symmetry": "B3u (∥ a)", "relative_intensity": 30, "raman_active": false, "kinetic_energy": "Br 81%", "motion": "stretches Cd–Br"}, {"frequency_cm-1": 103, "symmetry": "B2g", "relative_intensity": null, "raman_active": true, "kinetic_energy": "Br 70%, Rb 24%"}, {"frequency_cm-1": 106, "symmetry": "Ag", "relative_intensity": null, "raman_active": true, "kinetic_energy": "Br 66%, Rb 33%"}, {"frequency_cm-1": 108, "symmetry": "B3u (∥ a)", "relative_intensity": 24, "raman_active": false, "kinetic_energy": "Br 71%, Rb 23%"}, {"frequency_cm-1": 109, "symmetry": "Ag", "relative_intensity": null, "raman_active": true, "kinetic_energy": "Br 89%"}, {"frequency_cm-1": 109, "symmetry": "B2u (∥ b)", "relative_intensity": 100, "raman_active": false, "kinetic_energy": "Br 61%, Cd 38%", "motion": "stretches Cd–Br"}, {"frequency_cm-1": 110, "symmetry": "Au", "relative_intensity": null, "raman_active": false, "kinetic_energy": "Br 61%, Cd 36%", "motion": "stretches Cd–Br"}, {"frequency_cm-1": 111, "symmetry": "B1u (∥ c)", "relative_intensity": 0, "raman_active": false, "kinetic_energy": "Br 96%", "motion": "stretches Cd–Br"}, {"frequency_cm-1": 115, "symmetry": "B2g", "relative_intensity": null, "raman_active": true, "kinetic_energy": "Br 90%"}, {"frequency_cm-1": 124, "symmetry": "B3g", "relative_intensity": null, "raman_active": true, "kinetic_energy": "Br 73%, Cd 26%", "motion": "stretches Cd–Br"}, {"frequency_cm-1": 125, "symmetry": "B1g", "relative_intensity": null, "raman_active": true, "kinetic_energy": "Br 73%, Cd 25%", "motion": "stretches Cd–Br"}, {"frequency_cm-1": 128, "symmetry": "B3u (∥ a)", "relative_intensity": 42, "raman_active": false, "kinetic_energy": "Br 56%, Cd 41%", "motion": "stretches Cd–Br"}, {"frequency_cm-1": 133, "symmetry": "B1u (∥ c)", "relative_intensity": 7, "raman_active": false, "kinetic_energy": "Br 49%, Cd 48%", "motion": "stretches Cd–Br"}, {"frequency_cm-1": 137, "symmetry": "Ag", "relative_intensity": null, "raman_active": true, "kinetic_energy": "Br 77%, Cd 23%", "motion": "stretches Cd–Br"}, {"frequency_cm-1": 138, "symmetry": "B2g", "relative_intensity": null, "raman_active": true, "kinetic_energy": "Br 71%, Cd 21%", "motion": "stretches Cd–Br"}, {"frequency_cm-1": 142, "symmetry": "B1u (∥ c)", "relative_intensity": 17, "raman_active": false, "kinetic_energy": "Br 87%", "motion": "stretches Cd–Br"}, {"frequency_cm-1": 145, "symmetry": "Ag", "relative_intensity": null, "raman_active": true, "kinetic_energy": "Br 75%, Cd 24%", "motion": "stretches Cd–Br"}, {"frequency_cm-1": 145, "symmetry": "B2g", "relative_intensity": null, "raman_active": true, "kinetic_energy": "Br 77%, Cd 23%", "motion": "stretches Cd–Br"}, {"frequency_cm-1": 145, "symmetry": "B3u (∥ a)", "relative_intensity": 3, "raman_active": false, "kinetic_energy": "Br 95%", "motion": "stretches Cd–Br"}, {"frequency_cm-1": 162, "symmetry": "B1u (∥ c)", "relative_intensity": 56, "raman_active": false, "kinetic_energy": "Br 56%, Cd 44%", "motion": "stretches Cd–Br"}, {"frequency_cm-1": 170, "symmetry": "Ag", "relative_intensity": null, "raman_active": true, "kinetic_energy": "Br 58%, Cd 42%", "motion": "stretches Cd–Br"}, {"frequency_cm-1": 179, "symmetry": "B2g", "relative_intensity": null, "raman_active": true, "kinetic_energy": "Br 56%, Cd 43%", "motion": "stretches Cd–Br"}, {"frequency_cm-1": 180, "symmetry": "B3u (∥ a)", "relative_intensity": 3, "raman_active": false, "kinetic_energy": "Cd 54%, Br 46%", "motion": "stretches Cd–Br"}]}, "ground_state": {"method": "r²SCAN+rVV10", "program": "dft", "energy_above_hull_meV_per_atom": 0, "magnetic_order": "none"}, "notes_on_the_results": {"notes": ["The Born charges, as means over directions and each element's atoms, are 1.27 for Rb, 2.39 for Cd and −1.22 for Br. A line's dipole needn't follow from the mean Born charges, since their principal values run from 1.93 to 2.82 for Cd and from −1.63 to −0.82 for Br.", "The remaining notes are on the crystal's structure and ground state.", "Learned potentials relaxed some other structures of this formula and put them higher, and DFT didn't calculate them, so one may still be lower."]}, "run_times": {"this_property": ["r²SCAN+rVV10 finite-difference Γ-point phonons with their ground state (20 atoms, 16 k-points): 2.0 min on 16 vCPUs (Intel Xeon).", "r²SCAN DFPT permittivity and Born charges with their ground state (20 atoms, 16 k-points, further k-points of its own for the field's response): 24 s on 16 vCPUs (AMD EPYC).", "Together these used 39 vCPU-minutes."]}}